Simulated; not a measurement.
{"property": "formation energy and charge levels of a defect in a 2D semiconductor or insulator", "host": "monolayer HfS₂ (1T)", "formula": "HfS2", "defect": "Ge on a site of S", "symbol": "Ge_S", "series": ["Atoms on a site of S, in monolayer HfS₂, with what is put in changing", "Monolayers with Ge on the site of an anion, with the host changing"], "method": "Plane-wave PAW DFT in our DFT code, on a free-standing monolayer that repeats only in its plane, with no symmetry and no vibrations. r²SCAN+rVV10 made 90 rough relaxations in a cell of 36 sites at one k-point, from different sites, remade bonds, random moves and net spins, and from the lowest neutral shapes among 120 relaxations in the learned potential PET-MAD and in another. r²SCAN+rVV10 relaxed the lowest few at each charge in the main cell of 108 sites at Γ, and HSE06, which has no dispersion here, relaxed the lowest few of those, and each charge's shape at the next. r²SCAN+rVV10 also tried HSE06's lowest. rev-vdW-DF2 relaxed only r²SCAN+rVV10's lowest, or failing that HSE06's. Each of these three functionals has its own lattice, which is held. Forces were brought under 0.025 eV/Å. The charges from −2 to +2 were tried. The screened hybrid is a single point on HSE06's structure. It is r²SCAN with a share of exact exchange that follows the sheet's calculated screening, from 10% at short range to 100% at long range. Spin–orbit coupling is only in the values that name it, which are single points with any moment along the normal. Each listed charge's lowest state in the main cell was tested by our DFT code's search for lower electronic states. A charged cell is corrected to a lone defect by our own form of the dielectric-slab correction (after Komsa and others, Phys. Rev. X 4, 031044), with r²SCAN+rVV10's static polarisabilities and the far atoms' potentials.", "lab_check_and_known_error": "This kind missed its lab check for levels, sites and ionisation energies, and passed it for the type of doping. The levels were measured by tunnelling in Mo and W dichalcogenides on substrates, while these sheets are free, and are themselves uncertain by 0.1 to 0.35 eV. With spin–orbit shifts added, HSE06's one-electron levels missed 21 measured depths by 0.30 eV on average (14% of the gap, against a mark of 10%), mostly by being shallower, and ordered 87% of clearly different pairs rightly. Its charge transition levels missed 12 by 0.29 eV (15%), the screened hybrid's by 0.27 (14%), and both ordered only 55% rightly. HSE06 had the measured type of doping in 24 of 26 cases, and the site, shape or spin in 10 of 14, some of them measured on thicker crystals, and two hosts' ionisation energies missed by 3% on average. Before doubtful measurements were set aside those were 25 of 29, 10 of 15 and, for three hosts, 6%. No formation energy was checked against a measurement. In r²SCAN+rVV10, and mostly in Mo and W dichalcogenides, a cell about twice as large moved formation energies and levels by 0.02 eV on average (under 1% of the mean energy or gap), though a shallow carrier's can move by 0.2. In that functional VASP repeated 49 formation energies to 0.02 eV on average (0.7% of their mean size), and 99 levels to under 0.01 eV (0.3% of the gap). In 59 cases from across this kind, a search with three times the starts found an HSE06 state that was over 0.1 eV lower (4% of a typical gap) at 10 of 195 charges, by up to 0.85 eV, though at none in a Mo or W dichalcogenide.", "definitions": "A defect counts as named while its guests stay near their sites and no other atom leaves its own by most of a bond. Other defects of the same atoms, such as swaps, weren't searched in full. Charge transition levels are thermodynamic, between the lowest shapes and spins found at each charge, and include the weakly screened energy of charging a sheet in vacuum. Of the band gaps, only the screened hybrid's and G₀W₀'s have that energy too, so a level just beyond another method's edge (a negative depth) can be inside a free sheet's gap. The screened hybrid's depths can be a few tenths of an eV too large, as its gap is mostly wider than G₀W₀'s and lacks spin–orbit coupling. A substrate or a dielectric would narrow the gap, and make donors and acceptors shallower. A carrier spreads over the cell if its mean weight on the outer half of the atoms is over 60% of that on all. A charge that is only such a carrier isn't counted, and a method that doesn't hold a charge has no value for its levels. A defect that is positive at mid-gap acts as a donor, and one that is negative as an acceptor, while a neutral one may still be a deep trap. There two charges are given where a level lies within 0.1 eV, and a neutral defect's spread carrier counts as given up. The screening length is 2π times the in-plane polarisability. One-electron levels are Kohn–Sham eigenvalues above that method's valence band, aligned by the far atoms with no charge correction. They're among the ten bands on either side of the last filled one, less those that spread over the cell. Without spin or spin–orbit coupling each holds two electrons. HSE06's solid reservoirs have r²SCAN+rVV10's cells, which are scaled to its own minimum unless they hold layers, chains or molecules. In a limit that is rich in one of the host's elements, the monolayer sets the other's, and no further compound is considered. A method in which the monolayer is unstable against its elements has no such limits. Heights count from the bent sheet, and nearest atoms are in Å from the defect's middle, with z along the normal. Moments are Hirshfeld's. A small v is a vacancy.", "notes": ["The charge +3 wasn't tried, and may be stable too.", "In HSE06 the charge +1 is stable over less than 0.15 eV, which is within the method's error."], "host_values": {"lattice_constants_Å": {"HSE06": [3.649], "r²SCAN+rVV10": [3.633], "rev-vdW-DF2": [3.629]}, "bonds_in_HSE06_Å": {"Hf–S": [2.55]}, "band_gap_eV": {"HSE06": 2.18, "screened hybrid": 3.05, "r²SCAN+rVV10": 1.63, "rev-vdW-DF2": 1.22, "r²SCAN+rVV10 with spin–orbit coupling": 1.56, "G₀W₀ from r²SCAN, on HSE06's structure": 3.04}, "valence_band_from_the_vacuum_eV": {"HSE06": -7.06, "screened hybrid": -7.5, "r²SCAN+rVV10": -6.71, "rev-vdW-DF2": -6.52, "r²SCAN+rVV10 with spin–orbit coupling": -6.64}, "static_screening_length_in_r²SCAN+rVV10_Å": 101.8, "carriers_trapped_by_the_perfect_sheet": {"about": "In the same cells and methods, the sheet with no defect was searched for a pair of holes or of electrons that traps itself, from joined atoms and broken bonds, and in HSE06 for a single carrier, from a few distortions. A positive depth means that they are lower trapped than in the band, and a negative one that the state is metastable. No barrier to trapping was calculated, and none of this was checked against a measurement.", "states": [{"carriers": "two holes", "structure_in_HSE06": "Of the host's atoms, these have drawn together: S–S from 3.65 to 2.09 Å. Of the host's atoms, these have drawn apart: Hf–S from 2.55 to 3.66 Å (×2). The sheet bends by 0.2 Å across the cell.", "transition": "(+2/0)", "above_the_valence_band_eV": {"HSE06": -0.27, "screened hybrid": 0.06, "r²SCAN+rVV10": -0.7}}]}, "formation_energy_eV_per_formula_unit": {"HSE06": -5.32, "r²SCAN+rVV10": -5.21, "rev-vdW-DF2": -4.72}}, "formation_energy_when_neutral_eV": {"from diamond-structure Ge and α-S": {"HSE06": 4.79, "r²SCAN+rVV10": 4.77, "rev-vdW-DF2": 4.36}, "on the two limits": "They are lower bounds, since a guest's own compounds with the host's elements may form first, which can raise them by several eV.", "Hf-rich, with Ge from diamond-structure Ge": {"HSE06": 2.13, "r²SCAN+rVV10": 2.16, "rev-vdW-DF2": 2.0}, "S-rich, with Ge from diamond-structure Ge": {"HSE06": 4.79, "r²SCAN+rVV10": 4.77, "rev-vdW-DF2": 4.36}}, "charge_with_the_Fermi_level_at_mid_gap": {"HSE06": "+2", "screened hybrid": "+2", "r²SCAN+rVV10": "+2", "rev-vdW-DF2": "+2 or +1"}, "charges_stable_within_the_gap": {"HSE06": [2, 1, 0, -1], "screened hybrid": [2, 0, -1, -2]}, "charge_transition_levels": [{"transition": "(+2/+1)", "caution": "Some of these results are doubtful; see the notes after them.", "from_the_vacuum_eV": {"HSE06": -5.5, "screened hybrid": -5.49, "r²SCAN+rVV10": -5.67, "rev-vdW-DF2": -5.87, "r²SCAN+rVV10 with spin–orbit coupling": -5.66}, "above_the_valence_band_eV": {"HSE06": 1.55, "screened hybrid": 2.01, "r²SCAN+rVV10": 1.04, "rev-vdW-DF2": 0.65, "r²SCAN+rVV10 with spin–orbit coupling": 0.98}, "below_the_conduction_band_eV": {"HSE06": 0.63, "screened hybrid": 1.05, "r²SCAN+rVV10": 0.58, "rev-vdW-DF2": 0.57, "r²SCAN+rVV10 with spin–orbit coupling": 0.58}, "notes_on_the_results": {"caution": ["A carrier spreads over the cell, so this is a shallow, band-like level whose depth is mostly set by the cell's size, above all in the screened hybrid. In r²SCAN+rVV10 it moves by +0.02 eV from Γ to the zone's boundary. In the screened hybrid the charge +1 is never the lowest (negative U)."]}}, {"transition": "(+1/0)", "caution": "Some of these results are doubtful; see the notes after them.", "from_the_vacuum_eV": {"HSE06": -5.5, "screened hybrid": -5.75, "r²SCAN+rVV10": -5.53, "rev-vdW-DF2": -5.24, "r²SCAN+rVV10 with spin–orbit coupling": -5.54}, "above_the_valence_band_eV": {"HSE06": 1.56, "screened hybrid": 1.75, "r²SCAN+rVV10": 1.18, "rev-vdW-DF2": 1.28, "r²SCAN+rVV10 with spin–orbit coupling": 1.1}, "below_the_conduction_band_eV": {"HSE06": 0.62, "screened hybrid": 1.31, "r²SCAN+rVV10": 0.44, "rev-vdW-DF2": -0.05, "r²SCAN+rVV10 with spin–orbit coupling": 0.47}, "notes_on_the_results": {"caution": ["A carrier spreads over the cell at one of the two charges, so this value depends on the cell's size. In r²SCAN+rVV10 it moves by -0.12 eV from Γ to the zone's boundary. In the screened hybrid the charge +1 is never the lowest (negative U)."]}}, {"transition": "(0/-1)", "from_the_vacuum_eV": {"HSE06": -5.19, "screened hybrid": -5.27, "r²SCAN+rVV10": -5.24, "rev-vdW-DF2": -5.33, "r²SCAN+rVV10 with spin–orbit coupling": -5.24}, "above_the_valence_band_eV": {"HSE06": 1.86, "screened hybrid": 2.23, "r²SCAN+rVV10": 1.47, "rev-vdW-DF2": 1.19, "r²SCAN+rVV10 with spin–orbit coupling": 1.4}, "below_the_conduction_band_eV": {"HSE06": 0.32, "screened hybrid": 0.83, "r²SCAN+rVV10": 0.16, "rev-vdW-DF2": 0.03, "r²SCAN+rVV10 with spin–orbit coupling": 0.16}}, {"transition": "(-1/-2)", "from_the_vacuum_eV": {"HSE06": -4.86, "screened hybrid": -4.9, "r²SCAN+rVV10": -4.89, "rev-vdW-DF2": -5.03, "r²SCAN+rVV10 with spin–orbit coupling": -4.89}, "above_the_valence_band_eV": {"HSE06": 2.2, "screened hybrid": 2.59, "r²SCAN+rVV10": 1.82, "rev-vdW-DF2": 1.49, "r²SCAN+rVV10 with spin–orbit coupling": 1.75}, "below_the_conduction_band_eV": {"HSE06": -0.02, "screened hybrid": 0.46, "r²SCAN+rVV10": -0.2, "rev-vdW-DF2": -0.27, "r²SCAN+rVV10 with spin–orbit coupling": -0.19}}, {"transition": "(+2/0)", "from_the_vacuum_eV": {"HSE06": -5.5, "screened hybrid": -5.62, "r²SCAN+rVV10": -5.6, "rev-vdW-DF2": -5.56, "r²SCAN+rVV10 with spin–orbit coupling": -5.6}, "above_the_valence_band_eV": {"HSE06": 1.56, "screened hybrid": 1.88, "r²SCAN+rVV10": 1.11, "rev-vdW-DF2": 0.96, "r²SCAN+rVV10 with spin–orbit coupling": 1.04}, "below_the_conduction_band_eV": {"HSE06": 0.62, "screened hybrid": 1.18, "r²SCAN+rVV10": 0.51, "rev-vdW-DF2": 0.26, "r²SCAN+rVV10 with spin–orbit coupling": 0.52}}], "agreement_of_the_methods": "HSE06, r²SCAN+rVV10 and rev-vdW-DF2 agree on the sign of the formation energy from the elements, and span 0.43 eV, or 9% of the largest. HSE06, screened hybrid, r²SCAN+rVV10 and rev-vdW-DF2 agree on its charge at mid-gap, though a level lies close to there. From the vacuum, the 4 functionals' (+2/+1) levels span 0.38 eV, or 17% of HSE06's gap. From the vacuum, the 4 functionals' (+1/0) levels span 0.51 eV, or 23% of HSE06's gap. From the vacuum, the 4 functionals' (0/-1) levels span 0.14 eV, or 6% of HSE06's gap. From the vacuum, the 4 functionals' (-1/-2) levels span 0.17 eV, or 8% of HSE06's gap. From the vacuum, the 4 functionals' (+2/0) levels span 0.12 eV, or 5% of HSE06's gap.", "states": [{"charge": 2, "method": "HSE06", "net_spin_μB": 0, "structure": "One Ge lies 0.86 Å beyond the sheet's outer plane of atoms, bridging two atoms, with 2 S at 2.46 Å and 2 Hf at 3.20 Å. A site of S is empty, and around it Hf–Hf is 3.78 and 3.96 (×2) Å, against 3.65 Å in the perfect sheet. The sheet bends by 0.3 Å across the cell.", "Bader_charges_e": ["Ge +0.34"], "one_electron_levels_in_the_gap_eV": {"HSE06": ["0.72: filled, 41% on Ge, 31% on Hf, 27% on S"], "r²SCAN+rVV10 with spin–orbit coupling": ["0.51 (×2): filled"]}, "charge_correction_eV": 1.94, "nearest_atoms": ["Ge 0.64 -0.37 2.01", "S 1.14 -2.63 1.16", "S 2.85 0.33 1.16", "Hf -0.62 -1.82 -0.55", "Hf 1.27 1.45 -0.55", "Hf -2.69 1.55 -0.39", "S 1.14 3.32 1.17", "S -2.31 -2.65 1.17", "S -4.18 0.41 1.25", "S -2.44 3.41 1.25", "Hf 3.06 -1.77 -0.38", "S -2.48 -0.62 -1.66", "S -0.70 2.46 -1.66", "S 1.25 -0.72 -1.86"]}, {"charge": 1, "method": "HSE06", "net_spin_μB": 1, "structure": "One Ge lies 0.82 Å beyond the sheet's outer plane of atoms, bridging two atoms, with 2 S at 2.47 Å and 2 Hf at 3.16 Å. A site of S is empty, and around it Hf–Hf is 3.76 and 3.96 (×2) Å, against 3.65 Å in the perfect sheet. The sheet bends by 0.3 Å across the cell.", "Bader_charges_e": ["Ge +0.30"], "electrons_spread_over_the_cell": 1, "one_electron_levels_in_the_gap_eV": {"HSE06": ["0.67: up, filled, 42% on Ge, 31% on Hf, 27% on S", "0.69: down, filled, 43% on Ge, 30% on Hf, 27% on S"], "r²SCAN+rVV10 with spin–orbit coupling": ["0.47 (×2): filled"]}, "charge_correction_eV": 0.53, "nearest_atoms": ["Ge 0.63 -0.37 1.98", "S 1.16 -2.64 1.18", "S 2.87 0.32 1.18", "Hf -0.60 -1.83 -0.54", "Hf 1.28 1.43 -0.54", "Hf -2.68 1.55 -0.40", "S -2.30 -2.65 1.17", "S 1.15 3.32 1.17", "S -2.43 3.41 1.24", "S -4.17 0.40 1.24", "Hf 3.08 -1.78 -0.36", "S -0.68 2.45 -1.67", "S -2.46 -0.63 -1.67", "S 1.26 -0.73 -1.85"], "next_states_found": [{"higher_by_eV": {"HSE06": 0.17}, "net_spin_μB": 3, "structure": "One Ge lies 0.39 Å outwards from a site of S, with 3 Hf at 2.97 Å."}]}, {"charge": 0, "method": "HSE06", "net_spin_μB": 2, "structure": "One Ge lies 0.53 Å outwards from a site of S, with 3 Hf at 2.91 Å.", "largest_moments_μB": ["Ge 0.96", "Hf 0.19", "Hf 0.19", "Hf 0.18"], "Bader_charges_e": ["Ge -0.57"], "one_electron_levels_in_the_gap_eV": {"HSE06": ["0.65: up, filled, 53% on Ge, 24% on S, 22% on Hf", "0.80 (×2): up, filled, 39% on Ge, 36% on S, 25% on Hf", "1.06: down, filled, 46% on Ge, 28% on Hf, 26% on S"], "r²SCAN+rVV10 with spin–orbit coupling": ["0.51 (×2): filled", "0.58: filled", "0.82: filled", "1.55: empty"]}, "nearest_atoms": ["Ge 0.00 0.00 1.87", "Hf 0.00 -2.09 -0.15", "Hf -1.81 1.04 -0.15", "Hf 1.81 1.04 -0.17", "S 3.59 0.00 1.35", "S 1.80 3.10 1.35", "S -1.80 3.11 1.36", "S 1.80 -3.12 1.36", "S -3.59 0.00 1.36", "S -1.79 -3.12 1.36", "S -1.85 -1.07 -1.55", "S 0.00 2.13 -1.55", "S 1.85 -1.08 -1.55"], "next_states_found": [{"higher_by_eV": {"HSE06": 0.17}, "net_spin_μB": 0, "structure": "One Ge lies 0.53 Å outwards from a site of S, with 3 Hf at 2.92 Å. Its moments are opposed (a broken-symmetry state), so this isn't a true gap between multiplets."}, {"higher_by_eV": {"HSE06": 0.35}, "net_spin_μB": 2, "structure": "One Ge lies 0.81 Å beyond the sheet's outer plane of atoms, bridging two atoms, with 2 S at 2.47 Å and 2 Hf at 3.14 Å. A site of S is empty, and around it Hf–Hf is 3.77 and 3.98 (×2) Å, against 3.65 Å in the perfect sheet. The sheet bends by 0.3 Å across the cell."}]}, {"charge": -1, "method": "HSE06", "net_spin_μB": 1, "structure": "One Ge lies 0.39 Å outwards from a site of S, with 3 Hf at 2.62 and 2.75 (×2) Å.", "largest_moments_μB": ["Ge 0.50", "Hf 0.19", "Hf 0.05", "Hf 0.05"], "Bader_charges_e": ["Ge -0.89"], "one_electron_levels_in_the_gap_eV": {"HSE06": ["0.68: up, filled, 40% on Ge, 35% on S, 26% on Hf", "0.81: up, filled, 44% on Ge, 28% on Hf, 28% on S", "0.95: up, filled, 38% on Ge, 32% on Hf, 30% on S", "1.01: down, filled, 41% on Ge, 31% on Hf, 27% on S", "1.12: down, filled, 38% on Ge, 34% on Hf, 28% on S", "2.06: down, empty, 41% on Hf, 33% on Ge, 26% on S"], "r²SCAN+rVV10 with spin–orbit coupling": ["0.42: filled", "0.64: filled", "0.78 (×2): filled", "0.90: filled", "1.40: empty"]}, "charge_correction_eV": 0.47, "nearest_atoms": ["Ge 0.00 0.00 1.85", "Hf 0.00 -2.02 0.18", "Hf 1.81 0.97 0.02", "Hf -1.81 0.97 0.02", "S -1.83 -1.13 -1.38", "S 1.83 -1.13 -1.38", "S 0.00 2.07 -1.42", "S -1.83 3.11 1.45", "S 1.83 3.11 1.45", "S 1.87 -3.21 1.51", "S -1.87 -3.21 1.52", "S 3.71 -0.03 1.45", "S -3.71 -0.03 1.45"]}, {"charge": -2, "method": "HSE06", "net_spin_μB": 0, "structure": "One Ge lies 0.33 Å outwards from a site of S, with 3 Hf at 2.59 Å. The sheet bends by 0.1 Å across the cell.", "Bader_charges_e": ["Ge -1.16"], "one_electron_levels_in_the_gap_eV": {"HSE06": ["1.07: filled, 39% on Ge, 35% on Hf, 26% on S", "1.16 (×2): filled, 40% on Ge, 35% on Hf, 25% on S"], "r²SCAN+rVV10 with spin–orbit coupling": ["0.83 (×2): filled", "0.95 (×4): filled"]}, "charge_correction_eV": 1.91, "nearest_atoms": ["Ge 0.00 0.00 1.89", "Hf 1.74 1.00 0.25", "Hf 0.00 -2.00 0.24", "Hf -1.74 1.00 0.25", "S 0.00 2.12 -1.28", "S 1.83 -1.06 -1.28", "S -1.83 -1.06 -1.29", "S 1.88 -3.23 1.56", "S 3.74 -0.01 1.56", "S -1.88 -3.23 1.55", "S -3.74 -0.01 1.56", "S -1.86 3.25 1.56", "S 1.86 3.25 1.56"]}], "lowest_neutral_shapes_of_the_search": [{"method": "r²SCAN+rVV10, roughly, in the small cell", "above_the_lowest_eV": 0.0, "net_spin_μB": 2, "structure": "One Ge lies 0.49 Å outwards from a site of S, with 3 Hf at 2.84 and 2.92 (×2) Å."}, {"method": "r²SCAN+rVV10, roughly, in the small cell", "above_the_lowest_eV": 0.07, "net_spin_μB": 2, "structure": "One Ge lies 0.26 Å outwards and 0.08 Å sideways from a site of S, with 3 Hf at 2.75 and 2.77 (×2) Å."}, {"method": "r²SCAN+rVV10, roughly, in the small cell", "above_the_lowest_eV": 0.35, "net_spin_μB": 0, "structure": "One Ge lies 0.55 Å outwards and 0.96 Å sideways from a site of S, with 1 S at 2.49 Å and 2 Hf at 2.81 and 2.87 Å. From it, that site's other neighbours are 1 Hf at 3.81 Å."}, {"method": "r²SCAN+rVV10, roughly, in the small cell", "above_the_lowest_eV": 0.38, "net_spin_μB": 0, "structure": "One Ge lies 0.31 Å outwards and 0.37 Å sideways from a site of S, with 1 S at 2.41 Å and 3 Hf at 2.76, 2.78 and 2.82 Å. Of the host's atoms, these have drawn apart: Hf–S from 2.54 to 3.53 Å."}], "run_times": ["r²SCAN+rVV10 single point in our DFT code (36 atoms): 14 s on 4 vCPUs (AMD EPYC).", "r²SCAN+rVV10 rough relaxations of the search, up to eight in turn, in our DFT code, 20 runs (36 atoms): 39 to 914 s each on 4 vCPUs (AMD EPYC, Intel Xeon).", "relaxations with a learned potential, and not DFT (36 atoms): 8 s on one shared H100.", "relaxations with the learned potential PET-MAD, and not DFT (36 atoms): 41 s on 16 vCPUs (Intel Xeon).", "r²SCAN+rVV10 single point in our DFT code, 7 runs (108 atoms): 40 to 241 s each on 16 vCPUs (AMD EPYC, Intel Xeon).", "r²SCAN+rVV10 relaxation in our DFT code, 14 runs (108 atoms): 80 to 558 s each on 16 vCPUs (AMD EPYC, AMD EPYC 9755, Intel Xeon, Intel Xeon Platinum 8488C).", "HSE06 single point in our DFT code (108 atoms): 17 s on one H200.", "HSE06 relaxation in our DFT code, 16 runs (108 atoms): 166 to 5,391 s each on 16 vCPUs (AMD EPYC, Intel Xeon, Intel Xeon 6975P-C).", "HSE06 search for a lower electronic state in our DFT code, 5 runs (108 atoms): 674 to 2,372 s each on 32 vCPUs (AMD EPYC, Intel Xeon).", "r²SCAN+rVV10 search for a lower electronic state in our DFT code, 6 runs (108 atoms): 316 to 1,004 s each on 16 vCPUs (AMD EPYC, Intel Xeon).", "screened hybrid single point in our DFT code (108 atoms): 38 s on one H200.", "screened hybrid single point with a search for a lower electronic state in our DFT code, 5 runs (108 atoms): 910 to 4,503 s each on 32 vCPUs (AMD EPYC, Intel Xeon).", "rev-vdW-DF2 single point in our DFT code (108 atoms): 30 s on 16 vCPUs (AMD EPYC).", "rev-vdW-DF2 relaxation with a search for a lower electronic state in our DFT code, 5 runs (108 atoms): 90 to 637 s each on 16 vCPUs (AMD EPYC, Intel Xeon).", "r²SCAN+rVV10 spin–orbit single point in our DFT code (108 atoms): 22 s on one H100.", "r²SCAN+rVV10 spin–orbit single point with a search for a lower electronic state in our DFT code, 5 runs (108 atoms): 347 to 1,768 s each on 32 vCPUs (AMD EPYC, AMD EPYC 9755, Intel Xeon)."]}